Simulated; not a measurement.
{"formula": "BaMg4Al", "space_group": "Pmma", "property": "relaxed structure and formation energy", "method": {"name": "r²SCAN", "program": "dft", "known_error": "On alloys and other crystals with few anions or none in our tests, it missed measured formation enthalpies by 0.05 eV per atom and volumes by 1.5% on average. Its competing phases and elements may have used any of our builds. Put on one zero, their energies agreed within 0.13 meV per atom in nine of ten, but about one magnetic run in fifty ended in another state."}, "notes": ["A learned potential took the relaxation's first steps, and DFT finished it. No distortion of lower symmetry was looked for, except any that an order of spins or orbitals brings, so the crystal may be unstable against one.", "The hull is built from a list of measured and predicted phases of these elements, in the same method. Most of those were relaxed by a learned potential and then loosely by DFT, which in a few left the potential's cell as it was.", "The states at the Fermi level are averaged over about 0.1 eV.", "A label such as Mg1 counts that element's sites, in the structure's order.", "The formation energy is relative to bcc Ba, hcp Mg and fcc Al.", "Our list of phases has no other structure of this formula, so none was compared."], "values": {"formation_energy_eV_per_atom": -0.074, "energy_above_hull_meV_per_atom": 53, "cohesive_energy_eV_per_atom": 2.15, "band_gap_eV": 0.0, "states_at_fermi_level_per_eV_per_atom": 0.37, "unenhanced_sommerfeld_coefficient_mJ_per_K2_per_mol_of_atoms": 0.86, "density_g_per_cm3": 2.58, "volume_Å3_per_atom": 28.01, "magnetic_order": "none", "dimensions_of_bonding": 3, "is_polar": false, "nearest_neighbours_Å": {"Mg–Al": 2.75, "Ba–Al": 3.43}, "neighbours": {"Ba": "1 Al at 3.43 Å and 12 Mg at 3.66 to 3.94 Å", "Mg1": "2 Al at 2.75 Å (180° apart), 8 Mg (4 at 3.19 and 4 at 3.39 Å) and 2 Ba at 3.86 Å", "Mg2": "2 Al at 3.09 Å, 8 Mg (2 at 3.15, 4 at 3.19 and 2 at 3.42 Å) and 2 Ba at 3.72 Å [distorted cuboctahedron]", "Mg3": "2 Al at 2.92 Å, 6 Mg at 3.15 to 3.71 Å and 4 Ba (2 at 3.66 and 2 at 3.94 Å)", "Al": "8 Mg (2 at 2.75, 4 at 2.92 and 2 at 3.09 Å) and 1 Ba at 3.43 Å"}, "lowest_mixture_of_other_formulas": [{"formula": "Ba2Mg17", "space_group": "R-3m", "share_of_atoms": 0.745, "formation_energy_eV_per_atom": -0.068, "structure_is_from": "the Materials Project"}, {"formula": "Ba21Al40", "space_group": "P31m", "share_of_atoms": 0.248, "formation_energy_eV_per_atom": -0.298, "structure_is_from": "the Materials Project"}, {"formula": "Ba7Al10", "space_group": "R-3m", "share_of_atoms": 0.007, "formation_energy_eV_per_atom": -0.299, "structure_is_from": "the Materials Project"}], "energy_above_that_mixture_meV_per_atom": 53}, "structure": {"cell": {"a": 8.629, "b": 4.668, "c": 8.343}, "sites": [["Ba", "2e", 0.25, 0, 0.3834], ["Mg", "2a", 0, 0, 0], ["Mg", "2f", 0.25, 0.5, 0.0369], ["Mg", "4j", 0.0639, 0.5, 0.7124], ["Al", "2e", 0.25, 0, 0.7948]], "relaxed_in": "r²SCAN", "before_relaxation": {"source": "a calculated one from the Alexandria database", "space_group": "Pmma", "cell": {"a": 8.731, "b": 4.657, "c": 8.282}, "sites": [["Ba", "2e", 0.25, 0, 0.3807], ["Mg", "2a", 0, 0, 0], ["Mg", "2f", 0.25, 0.5, 0.0387], ["Mg", "4j", 0.0641, 0.5, 0.7062], ["Al", "2e", 0.25, 0, 0.7952]]}}, "notes_on_the_results": {"notes": ["No moments survive from a start with parallel spins."]}, "run_times": {"relaxation_and_ground_state": ["The learned potential PET-MAD, first guess at the structure, which DFT may not use (12 atoms): 9 s on 4 vCPUs (AMD EPYC).", "r²SCAN single point, 3 runs (12 atoms): from 10 s (90 k-points, light settings) to 19 s (45 k-points, spin-polarised) on 4 vCPUs (AMD EPYC), summing to 43 s.", "r²SCAN single point (12 atoms, 270 k-points): 9 s on 16 vCPUs (AMD EPYC).", "r²SCAN relaxation, 2 runs (12 atoms): 9 s (128 k-points, 5 steps) and 13 s (270 k-points, 4 steps) on 16 vCPUs (AMD EPYC).", "r²SCAN single point with band energies (12 atoms, 144 k-points, bands at 145 k-points): 13 s on 16 vCPUs (AMD EPYC).", "Together these used 15 vCPU-minutes."]}}